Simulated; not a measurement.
{"formula": "Ba2NiWO6", "space_group": "Fm-3m", "property": "sound speeds, the Debye temperature, and rough estimates of the thermal conductivity", "method": {"name": "Christoffel's equation for sound, starting from the crystal as relaxed in r²SCAN+D3", "program": "dft", "run_in": "r²SCAN+D3", "by_quantity": ["Debye temperature, longitudinal speed of sound, transverse speed of sound: r²SCAN+D3, from the elastic constants"], "in_general": "The elastic constants, from strained cells in the ground state's own method, give the speeds and the Debye temperature. Cahill's model gives the conductivity of a glass, and Slack's formula a rough one for the crystal, with no scattering calculated and the anharmonicity guessed from Poisson's ratio. In our test on 51 measured crystals, with r²SCAN's elastic constants, Slack's was typically off by a factor of 2.6, either way. The ground state's own program gives the stresses. Our own scripts fit the elastic constants to them, and apply the published formulas."}, "structure": {"cell": {"a": 8.044}, "sites": [["Ba", "8c", 0.25, 0.25, 0.25], ["Ni", "4a", 0, 0, 0], ["W", "4b", 0.5, 0.5, 0.5], ["O", "24e", 0.2605, 0, 0]], "relaxed_in": "r²SCAN+D3", "starting_structure": "a measured one from the Crystallography Open Database"}, "values": {"longitudinal_sound_speed_of_a_polycrystal_in_km/s": 5.71, "shear_sound_speed_of_a_polycrystal_in_km/s": 3.18, "Debye_mean_of_the_sound_speeds_in_km/s": 3.53, "highest_sound_speed_in_any_direction_in_km/s": 5.94, "lowest_sound_speed_in_any_direction_in_km/s": 2.79, "acoustic_impedance_of_a_polycrystal_in_MRayl": 44.7, "Debye_temperature_from_the_elastic_constants_in_K": 447, "least_lattice_thermal_conductivity_at_300_K_by_Cahill's_model_in_W/(m_K)": 1.05, "lattice_thermal_conductivity_at_300_K_by_Slack's_formula_in_W/(m_K)": 11.1}, "notes_on_the_results": {"notes": ["Sound, from the elastic constants by the DFT code's r²SCAN+D3: in a polycrystal 5.71 km/s lengthwise and 3.18 in shear, from a bulk modulus of 149 GPa, a shear modulus of 79.3 GPa and a density of 7.82 g/cm³. Its acoustic impedance is 44.7 MRayl.", "The three waves' speeds in km/s are 5.43, 3.48 and 3.48 along a. Over all directions they range from 2.79 to 5.94.", "Debye temperature: 447 K, from a mean speed of 3.53 km/s, which is over the single crystal's directions and weights the slowest waves most.", "Cahill's model gives 1.05 W/(m K) at 300 K for the conductivity that its lattice would have as a glass, which is roughly the least that it could have.", "Slack's formula gives 11 W/(m K) at 300 K, for 10 atoms in the primitive cell and a Grüneisen parameter of 1.62, which is only guessed from Poisson's ratio, 0.27. No scattering of phonons was calculated."]}, "run_times": {"this_calculation": ["r²SCAN+D3 relaxation in a fixed cell for the elastic constants, 5 runs (20 atoms, 108 k-points, spin-polarised): from 21 s to 32 s (both of those: 4 steps) on 16 vCPUs, summing to 2.1 min."]}}